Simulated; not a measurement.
{"formula": "BaIn2Te4", "space_group": "Cccm", "property": "refractive index and optical absorption", "method": {"name": "r²SCAN+rVV10 by independent particles, moved to HSE06's gap, without excitons, local fields, phonons or spin–orbit coupling", "program": "dft", "known_error": "In our tests on 54 crystals with direct gaps over 1.2 eV, it missed the refractive index measured below the gap by 3% on average, while Abbe numbers were about a quarter too high, and absorption near the edge was often only half the measured."}, "notes": ["If p, d or f levels of Te form a band edge, spin–orbit coupling mixes them, which can brighten a weak or forbidden transition, though not one that parity forbids.", "The onsets share the error of HSE06's gap. In our tests on 150 semiconductors to which it gave 1 to 4 eV, HSE06 missed the measured gap by 0.3 eV on average, and was up to about 1 eV too narrow in ionic ones.", "Coordinates of k are in the reciprocal axes of the conventional cell.", "The remaining notes are on the crystal's structure and ground state.", "The gap in r²SCAN+rVV10 is typically 20 to 30% too narrow, by our tests.", "With spin–orbit coupling a gap in r²SCAN+rVV10 is usually too narrow, so it needn't be nearer the real one than the gap without."], "caution": "Some of these results are doubtful; see the notes after them.", "values": {"refractive_index_at_long_wavelengths": 2.74, "electronic_permittivity": 7.51, "refractive_index_at_589_nm": 3.14, "refractive_index_at_589_nm_by_polarisation": {"along a": 3.39, "along b": 3.01, "along c": 3.02}, "birefringence_at_long_wavelengths": 0.271, "birefringence_at_589_nm": 0.38, "abbe_number": null, "onset_of_direct_absorption_at_1_per_μm_eV": 2.52, "onset_above_band_gap_eV": 0.86, "onset_of_direct_absorption_at_10_per_μm_eV": 2.72, "direct_absorption_at_589_nm_per_μm": 0.024, "efficiency_of_an_ideal_solar_cell_0.5_μm_thick_by_direct_absorption_percent": 8.3}, "structure": {"cell": {"a": 7.177, "b": 12.089, "c": 12.185}, "sites": [["Ba", "4a", 0, 0, 0.25], ["In", "8l", 0.0017, 0.2611, 0], ["Te", "8k", 0.25, 0.25, 0.1787], ["Te", "8l", 0.2343, 0.9284, 0]], "relaxed_in": "r²SCAN+rVV10", "starting_structure": "a calculated one from the Materials Project"}, "ground_state": {"method": "r²SCAN+rVV10", "program": "dft", "energy_above_hull_meV_per_atom": 0, "magnetic_order": "none"}, "notes_on_the_results": {"notes": ["Every transition is moved up by 0.44 eV, which makes the least direct gap 1.84 eV, as in HSE06. The band gap in HSE06 is 1.66 eV, and without phonons nothing is absorbed between the two.", "The transition across r²SCAN+rVV10's least direct gap, at the zone-boundary point k = (0, 1, 0), is forbidden or nearly so: its Kane energy 2|p|²/m is under 0.01 eV. The first transition at that point whose mean Kane energy is 1 eV or more lies 1.00 eV higher.", "Direct absorption that is under 1 per μm, but can still matter in a thick piece, begins at the least direct gap of 1.84 eV.", "The polarisations' onsets lie close together: their spread, from where one reaches 1 per μm to where all do, is 0.04 eV.", "Up to 9 eV, the mean ε₂, smoothed, has peaks of 10 at 3.6 eV and 12 at 5.3 eV.", "Light of 589 nm lies above the direct gap, so the index there is the real part of a complex one, which we haven't tested and which can change fast with the wavelength. The mean index rises by 0.6261 from 656 to 486 nm, for an Abbe number of 3.4, which doesn't count, since the crystal absorbs at or near those wavelengths.", "Sunlight (AM1.5G) offers 23.6 mA/cm² above the band gap of 1.66 eV, of which a film 500 nm thick on a mirror, with no reflection at its front, absorbs 6.8 by direct transitions. With only the radiative loss of a perfect absorber with that gap, a film's efficiency would be 8.3%.", "Spin–orbit coupling, which is left out, narrows the least direct gap by 0.11 eV, and may move the onsets by as much."]}, "run_times": {"this_property": ["HSE06 single point with band energies (14 atoms, 32 k-points, bands at 1 k-point): 18 s on 32 vCPUs (AMD EPYC).", "r²SCAN+rVV10 single point with independent-particle optics, 2 runs (14 atoms, 32 k-points): 4 s (1 k-point for the optics, 35 empty bands) and 24 s (99 empty bands) on one H100 GPU.", "Together these used 9.6 vCPU-minutes and 29 s of an H100."]}}